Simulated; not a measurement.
{"formula": "Sc2ZrS", "space_group": "R3m", "property": "electric field gradients and quadrupole couplings", "method": {"name": "r²SCAN", "program": "dft", "known_error": "In our tests on 74 crystals, 83 quadrupole couplings of various elements lay typically 10% from the measured ones, and within 25% four times in five, though small ones can be far off."}, "notes": ["The gradients are for atoms at rest. Vzz is the tensor's principal value of largest size. A coupling is the size of eQVzz/h, for the isotope's tabulated quadrupole moment Q (Stone, IAEA, INDC(NDS)-0833, 2021). A site's number counts its element's sites in the structure's order."], "caution": "Some of these results are doubtful; see the notes after them.", "values": {"sites": {"Sc1": {"Vzz_1e21_V_per_m2": -1.08, "asymmetry": 0.0, "Vzz_axis": "along c", "isotope": "45Sc", "quadrupole_coupling_size_MHz": 5.74, "highest_NQR_line_MHz": 1.23}, "Sc2": {"Vzz_1e21_V_per_m2": -1.8, "asymmetry": 0.0, "Vzz_axis": "along c", "isotope": "45Sc", "quadrupole_coupling_size_MHz": 9.59, "highest_NQR_line_MHz": 2.06}, "Zr": {"Vzz_1e21_V_per_m2": 7.14, "asymmetry": 0.0, "isotope": "91Zr", "quadrupole_coupling_size_MHz": 30.4, "highest_NQR_line_MHz": 9.11}, "S": {"Vzz_1e21_V_per_m2": 1.67, "asymmetry": 0.0, "isotope": "33S", "quadrupole_coupling_size_MHz": 2.8, "highest_NQR_line_MHz": 1.4}}}, "structure": {"cell": {"a": 3.43, "c": 25.079}, "sites": [["Sc", "3a", 0, 0, 0], ["Sc", "3a", 0, 0, 0.2031], ["Zr", "3a", 0, 0, 0.4341], ["S", "3a", 0, 0, 0.6013]], "relaxed_in": "r²SCAN", "starting_structure": "a calculated one from the Alexandria database"}, "ground_state": {"method": "r²SCAN", "program": "dft", "energy_above_hull_meV_per_atom": 82, "magnetic_order": "none"}, "notes_on_the_results": {"notes": ["At Zr and S, a coarser mesh of k-points may change the gradient by up to a quarter, or by 0.04 × 10²¹ V/m² where it is small."]}, "run_times": {"this_property": ["r²SCAN single point with electric field gradients, 2 runs (4 atoms): 17 s (5,488 k-points) and 35 s (16,000 k-points) on 16 vCPUs (Intel Xeon)."]}}